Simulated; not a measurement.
{"formula": "HfZr3Bi2P2", "space_group": "P3m1", "property": "optical response and colour of a metal", "method": {"name": "r²SCAN", "program": "dft", "known_error": "In our tests on 21 metals, its reflectance near 633 nm missed the measured one by 4 percentage points in the median, but by 19 to 28 in copper, TiN and AuAl₂, and in an earlier test by 38 in VN."}, "notes": ["The spectrum is that of independent particles, without local fields or spin–orbit coupling. The free electrons' damping isn't calculated, but taken as 0.1 eV. The transitions between bands are smeared by 0.1 eV, and their lifetimes, which would smooth peaks and dips, are left out.", "A reflectance is a flat surface's at normal incidence, and the colour is that of its mirror reflection in daylight. They and ε are means over polarisations. The film is free-standing and has that mean ε, and the sunlight is AM1.5G. The sphere is far smaller than the wavelength, and a value for a range is a mean over photon energy. The dip is the lowest clear local minimum from 390 to 750 nm, and its place is only rough.", "The lowest plasmon is taken as the first energy at which ε₁ rises through zero with an ε₂ under 2, or under 5 if that zero is sharp. The strongest peak of energy loss can lie far higher. Over 8 eV ε₁ often grazes zero, so the plasmon can be many eV wide, and another zero could have counted. Its energy hasn't been tested against measurement."], "values": {"unscreened_plasma_energy_of_free_electrons_eV": 2.41, "least_unscreened_plasma_energy_over_polarisations_eV": 2.22, "polarisation_of_plasmon_and_onset": "across c", "lowest_plasmon_eV": 18.1, "interband_onset_eV": null, "reflectance_percent": {"450 nm": 45, "550 nm": 47, "633 nm": 48, "650 nm": 48}, "permittivity_at_633_nm": {"ε1": 5.4, "ε2": 18}, "dip_in_reflectance": {"wavelength_nm": 480, "reflectance_percent": 45}, "interband_ε2": {"0.5 eV": 54, "0.75 eV": 44, "1 eV": 33, "1.25 eV": 27, "1.5 eV": 21, "2 eV": 17, "3 eV": 17, "5 eV": 8.8}, "colour_CIELAB": {"L*": 74, "a*": 0, "b*": 2, "C*": 2}, "sunlight_absorbed_by_an_opaque_piece_percent": 48, "daylight_through_a_10_nm_film_percent": 26, "width_of_hyperbolic_range_eV": 0.0, "absorption_of_a_small_sphere_in_water_um2_per_um3": {"400 to 700 nm": 12, "700 to 1350 nm": 5.6}, "mean_interband_ε2_from_800_to_2500_nm": 35}, "structure": {"cell": {"a": 3.86, "c": 13.527}, "sites": [["Hf", "1a", 0, 0, 0], ["Zr", "1a", 0, 0, 0.3017], ["Zr", "1b", "1/3", "2/3", 0.4999], ["Zr", "1b", "1/3", "2/3", 0.8043], ["Bi", "1a", 0, 0, 0.6523], ["Bi", "1b", "1/3", "2/3", 0.1495], ["P", "1c", "2/3", "1/3", 0.4008], ["P", "1c", "2/3", "1/3", 0.9045]], "relaxed_in": "r²SCAN", "starting_structure": "a calculated one from the Open Quantum Materials Database"}, "ground_state": {"method": "r²SCAN", "program": "dft", "energy_above_hull_meV_per_atom": 0, "magnetic_order": "none"}, "notes_on_the_results": {"notes": ["The free electrons' plasma energy is 2.41 eV (2.5 across c and 2.2 along c). The plasmon is given for light polarised across c, where the crystal conducts best. That polarisation's ε₁ first rises through zero at 0.48 eV, but with an ε₂ of 60 that is too damped to count as a plasmon. The lowest zero that is sharp, or has little loss, is the plasmon at 18.10 eV.", "Up to 8 eV, the mean ε₂ of the transitions between bands has a local peak of 21 at 3.2 eV. For light polarised across c, the ε₂ of the transitions between bands is already over 1 at 0.3 eV, the lowest energy that is looked at, so no onset is given. A clear window, in which it stays under 1 just above the plasmon, is looked for only where the plasmon lies under 5 eV.", "The absorption of a small sphere of it in water has no strong, clear peak between 0.5 and 5 eV, but rises to 57 μm² per μm³ by 5 eV. The sphere's plasmon needs ε₁ near −3.5 and a small ε₂.", "From 3.25 eV to 3.86 eV, ε₁ is negative for one polarisation and positive for another, and that is the widest of several such stretches. But to count as hyperbolic it has to be larger in size than ε₂ in both, and no such range is 0.05 eV wide. Within that stretch it comes nearest at 3.40 eV, where ε is −2.5 + 18i across c and 2.3 + 17i along c."]}, "run_times": {"this_property": ["r²SCAN single point with independent-particle optics (8 atoms, 450 k-points, 70 empty bands, k·p interpolation between the k-points): 24 min on 4 vCPUs (AMD EPYC)."]}}